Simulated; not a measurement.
{"formula": "C4H12Br4Se2Te", "space_group": "P2_1/c", "property": "band gap under pressure", "method": {"name": "r²SCAN+rVV10, from cells of slightly less and more volume with the shape and atoms relaxed, at 0 K", "program": "dft", "known_error": "In our tests of r²SCAN on nine mostly stiff crystals without moments, the gap's dE/d ln V was on average 1.0 eV from the measured one and its dE/dP 7 meV per GPa, though a soft crystal's error per GPa can be many times that."}, "notes": ["Its molecules, chains or layers are only weakly bound to one another, so the modulus, and any slope per GPa, is rough.", "The slopes leave out spin–orbit coupling, which can change them.", "The remaining notes are on the crystal's structure and ground state.", "With spin–orbit coupling a gap in r²SCAN+rVV10 is usually too narrow, so it needn't be nearer the real one than the gap without."], "caution": "Some of these results are doubtful; see the notes after them.", "values": {"gap_slope_with_pressure_meV_per_GPa": null, "gap_slope_with_log_volume_eV": null, "least_direct_gap_slope_with_log_volume_eV": 0.77, "hydrostatic_bulk_modulus_GPa": 9.7}, "structure": {"cell": {"a": 6.669, "b": 13.321, "c": 8.813, "beta": 115.34}, "sites": [["C", "4e", 0.1217, 0.2325, 0.634], ["C", "4e", 0.4479, 0.1301, 0.3625], ["H", "4e", 0.0077, 0.2352, 0.1796], ["H", "4e", 0.0315, 0.2027, 0.5078], ["H", "4e", 0.2256, 0.1745, 0.7177], ["H", "4e", 0.3131, 0.1144, 0.3976], ["H", "4e", 0.447, 0.5646, 0.1186], ["H", "4e", 0.4548, 0.695, 0.0711], ["Te", "2a", 0, 0, 0], ["Se", "4e", 0.3212, 0.1633, 0.1247], ["Br", "4e", 0.1333, 0.5377, 0.2568], ["Br", "4e", 0.3009, 0.6316, 0.7045]], "relaxed_in": "r²SCAN+rVV10", "starting_structure": "a measured one from the Crystallography Open Database"}, "ground_state": {"method": "r²SCAN+rVV10", "program": "dft", "energy_above_hull_meV_per_atom": 32, "band_gap_eV": 1.79, "band_gap_with_spin_orbit_eV": 1.61, "magnetic_order": "none"}, "notes_on_the_results": {"notes": ["With 2% less and more volume (steps of 0.02 in ln V), and the shape and atoms relaxed, the pressure changes by +0.21 and −0.18 GPa, which is a bulk modulus of 9.7 GPa. Each 1% of volume changes a by 0.45%, b by 0.08% and c by 0.82%, and the angles too.", "The r²SCAN+rVV10 gap changes by −9 meV when squeezed and by −7 meV when stretched. Those make no single slope, as the bottom of the conduction bands moves to another k-point when squeezed. The squeezed side alone gives a dE/d ln V of 0.47 eV and the stretched side −0.37, and neither counts as a result.", "The least direct gap changes by −13 meV when squeezed and by +18 meV when stretched, so its dE/d ln V is 0.77 eV and its dE/dP is −79.6 meV per GPa.", "A slope of under 1 eV in the volume is within the method's error, so even its sign is unsure.", "The remaining notes are on the crystal's structure and ground state.", "In our tests on crystals of molecules, so narrow a gap in r²SCAN+rVV10 was typically 25 to 40% narrower than HSE06's, which may itself be too narrow."]}, "run_times": {"this_property": ["r²SCAN+rVV10 relaxation in a fixed cell, 9 runs (46 atoms, 60 k-points): from 20 s (3 steps) to 2.8 min (8 steps) on 16 vCPUs, summing to 11 min.", "r²SCAN+rVV10 single point with band energies, 3 runs (46 atoms, bands at 29 k-points): from 8 s (20 k-points) to 19 s (12 k-points) on 16 vCPUs, summing to 46 s.", "Together these used 3.2 vCPU-hours."]}}